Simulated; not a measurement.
{"formula": "BaPd4Ga6", "space_group": "P-6m2", "property": "relaxed structure and formation energy", "method": {"name": "r²SCAN", "program": "dft", "known_error": "On alloys and other crystals with few anions or none in our tests, it missed measured formation enthalpies by 0.05 eV per atom and volumes by 1.5% on average. Its competing phases and elements may have used any of our builds. Put on one zero, their energies agreed within 0.13 meV per atom in nine of ten, but about one magnetic run in fifty ended in another state."}, "notes": ["A learned potential took the relaxation's first steps, and DFT finished it. No distortion of lower symmetry was looked for, except any that an order of spins or orbitals brings, so the crystal may be unstable against one.", "The hull is built from a list of measured and predicted phases of these elements, in the same method. Most of those were relaxed by a learned potential and then loosely by DFT, which in a few left the potential's cell as it was.", "In our tests the cohesive energies of 22 transition metals missed by 0.4 eV per atom on average, and a compound carries its elements' errors in proportion.", "The states at the Fermi level are averaged over about 0.1 eV.", "A label such as Pd1 counts that element's sites, in the structure's order.", "The formation energy is relative to bcc Ba, fcc Pd (ferromagnetic in r²SCAN, unlike the real metal; the moments lower that metal by about 10 meV per Pd atom) and α-Ga.", "Our list of phases has no other structure of this formula, so none was compared."], "values": {"formation_energy_eV_per_atom": -0.588, "energy_above_hull_meV_per_atom": 56, "cohesive_energy_eV_per_atom": 3.81, "band_gap_eV": 0.0, "states_at_fermi_level_per_eV_per_atom": 0.31, "unenhanced_sommerfeld_coefficient_mJ_per_K2_per_mol_of_atoms": 0.73, "density_g_per_cm3": 8.28, "volume_Å3_per_atom": 17.88, "magnetic_order": "none", "dimensions_of_bonding": 3, "is_polar": false, "nearest_neighbours_Å": {"Pd–Ga": 2.59, "Ba–Ga": 3.33}, "neighbours": {"Ba": "12 Ga (6 at 3.33 and 6 at 3.72 Å) and 6 Pd at 3.37 Å", "Pd1": "9 Ga (3 at 2.59 and 6 at 2.66 Å)", "Pd2": "6 Ga (2 at 2.63 and 4 at 2.65 Å), 2 Pd at 2.80 Å and 2 Ba at 3.37 Å", "Ga1": "5 Pd (1 at 2.59 and 4 at 2.65 Å), 6 Ga (2 at 2.91 and 4 at 3.08 Å) and 2 Ba at 3.72 Å", "Ga2": "4 Pd (2 at 2.63 and 2 at 2.66 Å), 6 Ga (2 at 2.87 and 4 at 3.08 Å) and 2 Ba at 3.33 Å"}, "lowest_mixture_of_other_formulas": [{"formula": "PdGa", "space_group": "P2_13", "share_of_atoms": 0.485, "formation_energy_eV_per_atom": -0.656, "structure_is_from": "the Materials Project"}, {"formula": "BaPd2Ga3", "space_group": "Cmcm", "share_of_atoms": 0.364, "formation_energy_eV_per_atom": -0.683, "structure_is_from": "Alexandria"}, {"formula": "BaGa4", "space_group": "I4/mmm", "share_of_atoms": 0.151, "formation_energy_eV_per_atom": -0.509, "structure_is_from": "the Materials Project"}], "energy_above_that_mixture_meV_per_atom": 56}, "structure": {"cell": {"a": 7.39, "c": 4.159}, "sites": [["Ba", "1a", 0, 0, 0], ["Pd", "1c", "1/3", "2/3", 0], ["Pd", "3k", 0.793, 0.207, 0.5], ["Ga", "3j", 0.5354, 0.4646, 0], ["Ga", "3k", 0.2037, 0.7963, 0.5]], "relaxed_in": "r²SCAN", "before_relaxation": {"source": "a calculated one from the Alexandria database", "space_group": "P-6m2", "cell": {"a": 7.442, "c": 4.228}, "sites": [["Ba", "1a", 0, 0, 0], ["Pd", "1c", "1/3", "2/3", 0], ["Pd", "3k", 0.7934, 0.2066, 0.5], ["Ga", "3j", 0.5361, 0.4639, 0], ["Ga", "3k", 0.2027, 0.7973, 0.5]]}}, "notes_on_the_results": {"notes": ["The relaxed crystal is itself among the listed phases, one from Alexandria.", "No lower state came from starting with parallel spins."]}, "run_times": {"relaxation_and_ground_state": ["The learned potential PET-MAD, first guess at the structure, which DFT may not use (11 atoms): 9 s on 4 vCPUs (AMD EPYC).", "r²SCAN single point, 5 runs (11 atoms): from 16 s (225 k-points, light settings) to 38 s (588 k-points) on 4 vCPUs (AMD EPYC), summing to 2.0 min.", "r²SCAN relaxation (11 atoms, 225 k-points, 6 steps): 26 s on 4 vCPUs (AMD EPYC).", "r²SCAN relaxation (11 atoms, 588 k-points, 4 steps): 15 s on 16 vCPUs (AMD EPYC).", "r²SCAN single point with band energies (11 atoms, 270 k-points, bands at 120 k-points): 19 s on 16 vCPUs (AMD EPYC).", "Together these used 19 vCPU-minutes."]}}